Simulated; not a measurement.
{"formula": "AgPuH2Cl8", "space_group": "P-1", "property": "Bader charges", "method": {"name": "r²SCAN+rVV10, with Bader's analysis of the density", "program": "our DFT code", "known_error": "In our tests on over 100 crystals, our DFT code's and VASP's mean charges of an element differed by 0.01 e in the median, and by about 0.3 e at most, in perchlorates, where our DFT code's match a calculation with all the electrons."}, "notes": ["Sites are numbered by element in the order of the structure's list, and are given only where an element's atoms differ by 0.05 e or more.", "A Bader charge is not an oxidation state: in a salt it's usually smaller, and in an alloy it also counts how the atoms share the space.", "Our own script averages the atoms' charges, and gives any maximum of the density on a bond between two like atoms of a non-metal or metalloid to those atoms.", "The values leave out spin–orbit coupling.", "The remaining notes are on the crystal's structure and ground state.", "A partly filled 5f shell has several states in r²SCAN, and a calculation can end in one that is up to 0.1 eV per atom above the lowest, with another gap and another ranking of the magnetic orders.", "r²SCAN puts the filled 5f levels of plutonium too high and the empty ones too low, so the real gap may be much wider than r²SCAN's, as it was by 1.5 to 2 eV in our tests of three dioxides.", "With spin–orbit coupling a gap in r²SCAN+rVV10 is usually too narrow, so it needn't be nearer the real one than the gap without.", "r²SCAN+rVV10 can choose the wrong magnetic order, or give one to a crystal that really has none."], "caution": "The crystal's structure or ground state is in some doubt; see the notes after the results.", "values": {"mean_charges_e": {"Ag": 0.81, "Pu": 2.23, "H": 0.36, "Cl": -0.47}, "charges_of_unlike_sites_e": {"Cl1": -0.49, "Cl2": -0.48, "Cl3": -0.56, "Cl4": -0.35}, "mean_basin_volumes_Å3": {"Ag": 16.9, "Pu": 17.6, "H": 3.9, "Cl": 30.7}}, "structure": {"cell": {"a": 6.125, "b": 6.587, "c": 7.163, "alpha": 89.43, "beta": 89.77, "gamma": 87.9}, "sites": [["Ag", "1a", 0, 0, 0], ["Pu", "1b", 0, 0, 0.5], ["H", "2i", 0.2655, 0.3577, 0.1786], ["Cl", "2i", 0.2482, 0.835, 0.2427], ["Cl", "2i", 0.2495, 0.838, 0.7586], ["Cl", "2i", 0.2429, 0.3074, 0.4917], ["Cl", "2i", 0.2624, 0.3509, -0.0032]], "relaxed_in": "r²SCAN+rVV10", "starting_structure": "a calculated one from the Alexandria database"}, "ground_state": {"method": "r²SCAN+rVV10", "program": "our DFT code", "energy_above_hull_meV_per_atom": 33, "magnetic_order": "ferrimagnetic", "kind_of_order_is_decided_in_this_method": false}, "notes_on_the_results": {"notes": ["The remaining notes are on the crystal's structure and ground state.", "The ground state's moments on plutonium are the spins alone, without the orbital moments that spin–orbit coupling brings. The real moments on plutonium, and their order, may be quite different, or they may vanish.", "The magnetic order is undecided, since the lowest states are too close to rank with confidence."]}, "run_times": {"this_property": ["Our DFT code, r²SCAN+rVV10 single point with Bader charges (12 atoms, 144 k-points, spin-polarised): 64 s on 16 vCPUs (Intel Xeon)."]}}